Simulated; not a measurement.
{"step": "CHOH* → CH* + OH*", "face": "C49-TiSi₂(021)", "about": "Part of a network of reactions for the thermal atomic layer deposition of TiSi2 on itself. The slab was cut from the crystal at rev-vdW-DF2's lattice (a = 3.537, b = 13.585, c = 3.572 Å), and is 8.6 Å thick, with its lowest 56% of atoms held and Si outermost. In rev-vdW-DF2 it had the lowest surface energy, by only 0.1%, of 34 endings of 9 low-index faces that aren't polar, each in its smallest cell, at chemical potentials midway between those of the film's equilibria with its two neighbouring solids. In rev-vdW-DF2's tests of this slab with Cl, CO and an adatom, a finer k-mesh than the energies' moved an energy of adsorption by up to 0.010 eV (0.7%), a wider cell (where the site was the same) by 0.01 eV (0.8%), and more held layers by 0.04 eV (3.3%), where the percentages are of those energies' mean size. By rev-vdW-DF2's static energies this ending would take up more Si even at the film's Si-poor limit, so a lone fragment here binds to a face that would probably be partly covered. The solid TiSi2 of a cycle's reactions is the usual form, against which this one's static energy is -0.015 eV an atom in rev-vdW-DF2. The film is taken to be this form of the crystal, though it may grow in another, or be amorphous.", "method": "Plane-wave PAW DFT in our DFT code. rev-vdW-DF2 made the structures and vibrations, from starts that learned potentials proposed, and r²SCAN+rVV10, optB88-vdW and RPBE are single points on those structures. optB88-vdW is close kin to rev-vdW-DF2, so their agreement shows little, and RPBE has no dispersion, so it binds large fragments too weakly. A star marks what is adsorbed. Each fragment is alone in its cell on a clean face, where a film that grows is crowded and rough. Energies are electronic, with no zero-point energy unless they say so. The slab is Ti30Si60, with its lowest 50 atoms held, in a cell of 1.36 nm² by 25 Å, with a dipole correction. Its k-mesh is 2×2 shifted for structures and 3×3 for energies, which are extrapolated from a Gaussian smearing of 0.2 eV. Each energy had a search for lower electronic states. rev-vdW-DF2's also tested for a magnet, and the other methods have spin only where it found one. Wavenumbers are with the slab held still, so by the reduced mass the stretch of a bond to one of its atoms is too low, by up to about half where that atom is much the lighter. Reactants and products are each at their lowest found, and apart, from runs that aren't among those timed here. Atoms count as bonded within 1.22 times the sum of their covalent radii plus 0.1 Å, and hollows of different stacking aren't told apart.", "search": "The learned potential PET-MAD began 18 scans and 40 guesses with the bonds half made, and refined the lowest, which it also tried at 24 other places. Another learned potential climbed from 32 copies of the lowest tops. DFT tried 3 of the lowest paths, and a lower one may exist. Moves between sites and conformers are taken to be faster than the step. One calculator jumped between all these structures, which is the likely cause of any warning on its trajectory's energy.", "known_errors": ["Against 15 barriers of small molecules on Ru, Rh, Ir and NiAl, derived from measurements (three are those of functionals that match molecular beams, one of them RPBE), the mean absolute error was 0.41 eV (46% of the mean size) in rev-vdW-DF2, 0.50 (55%) in r²SCAN+rVV10, 0.35 (39%) in optB88-vdW and 0.16 (18%) in RPBE. On average rev-vdW-DF2 put the 7 from the gas 0.56 eV (77%) too low, the 5 splittings on the surface 0.29 eV (31%) too low and the 3 recombinations 0.28 eV (22%) too high. In rev-vdW-DF2, 29 differences between them of over 0.2 eV (0.87 on average) were 58% off, and 86% had the right sign. So rev-vdW-DF2 missed our pass mark (0.2 eV and 25%, with differences under 50% off and 85% right in sign). RPBE met it. Trends between faces are barely tested. No measured case had a halogen, a precursor or a large ligand, or was on Mo or a silicide.", "A random 162 steps were searched again on PET-MAD alone, about three times as hard and from another seed. In rev-vdW-DF2 its top was over 0.1 eV lower (about 14% of a typical barrier) in 24, and that much higher in 11. Only 10 of the lower ones were converged saddles that lead to the products, and those were at most 0.5 eV lower.", "As a test of the program alone, VASP made r²SCAN+rVV10 single points on the same structures for 1099 steps of smaller fragments without spin. Its barriers differed from our DFT code's by a mean 0.004 eV (0.6% of their mean size), and by at most 0.03."], "outcome": "The top is a saddle that was converged on DFT's forces, with a negative curvature along its mode. DFT relaxations from its two sides gave the structures before and after it. Those could stop at 0.05 eV/Å, so either may be a shelf and no true minimum.", "top_above_the_reactants_eV": {"rev-vdW-DF2": 0.66, "r²SCAN+rVV10": 0.66, "optB88-vdW": 0.68, "RPBE": 0.63, "range": "0.05 eV, 8% of their mean size (0.02 eV without RPBE)"}, "reaction_energy_eV": {"rev-vdW-DF2": -2.17, "r²SCAN+rVV10": -2.44, "optB88-vdW": -2.16, "RPBE": -2.16, "range": "0.28 eV, 13% of their mean size (0.28 eV without RPBE)", "signs": "agree"}, "rates": {"about": "By transition-state theory, at kT/h over the highest in free energy of the top and the two sides, with no tunnelling, diffusion or count of equivalent paths. Where two fragments meet, a constant is per site, and is to be multiplied by both coverages. The adsorbate's atoms vibrate harmonically on a rigid slab, with imaginary modes and those under 50 cm⁻¹ raised to that, which understates the entropy of what is loosely bound.", "°C": [200, 300, 400], "forward": {"rev-vdW-DF2_zero_point_change_to_the_top_eV": -0.05, "rev-vdW-DF2_prefactor_over_the_top_at_300_°C_per_s": "9.5e+12", "log10_rate_constant_per_s": {"rev-vdW-DF2": [6.4, 7.6, 8.4], "r²SCAN+rVV10": [6.5, 7.7, 8.5], "optB88-vdW": [6.2, 7.4, 8.3], "RPBE": [6.8, 7.9, 8.7], "range": [0.6, 0.5, 0.4], "range_without_RPBE": [0.3, 0.3, 0.2]}}, "backward": {"rev-vdW-DF2_zero_point_change_to_the_top_eV": -0.01, "rev-vdW-DF2_prefactor_over_the_top_at_300_°C_per_s": "6.3e+12", "log10_rate_constant_per_s": {"rev-vdW-DF2": [-17.3, -12.0, -8.3], "r²SCAN+rVV10": [-20.1, -14.3, -10.3], "optB88-vdW": [-17.5, -12.2, -8.4], "RPBE": [-16.8, -11.6, -8.0], "range": [3.3, 2.7, 2.3], "range_without_RPBE": [2.8, 2.3, 2.0]}}}, "in_rev-vdW-DF2": {"apart": {"CHOH*": "C to 1 Si and 1 Ti; O to 1 Ti", "CH*": "C to 2 Si and 2 Ti", "OH*": "O to 1 Si and 1 Ti"}, "along_the_path": {"before": {"eV_against_the_top_on_the_structures_mesh": -0.07, "parting_C1–O3_Å": 1.52, "bonded": "C to 1 Si and 1 Ti; O to 1 Si"}, "top": {"eV_against_the_top_on_the_structures_mesh": 0.0, "parting_C1–O3_Å": 1.77, "bonded": "C to 1 Si and 1 Ti; O to 1 Si"}, "after": {"eV_against_the_top_on_the_structures_mesh": -2.77, "parting_C1–O3_Å": 4.5, "bonded": "C to 2 Si and 2 Ti; O to 1 Si and 1 Ti"}}, "at_the_top": {"bonds_to_the_slab_Å": {"C1–Si(s)": [1.91], "C1–Ti(s)": [2.17], "O3–Si(s)": [1.82]}, "own_bonds_Å": {"C1–H2": 1.1, "C1–O3": 1.77, "O3–H4": 0.98}, "bader_charge_e": -1.39, "bader_charges_e": {"C1": -0.83, "H2": 0.07, "O3": -1.18, "H4": 0.56}, "work_function_eV": {"clean": 4.95, "with_it": 4.64}, "d_band_centre_of_the_bonded_atoms_when_clean_eV": 1.01, "largest_move_of_a_slab_atom_Å": 0.12, "wavenumbers_cm-1": "381i 146 224 391 432 540 632 749 930 1055 3016 3489", "structure_Å": "C1 0.00 0.00 0.67; H2 -0.03 -0.49 1.65; O3 -0.43 1.63 1.22; H4 0.38 2.09 1.53; Ti(s) -0.92 -0.28 -1.28; Si(s) 1.67 0.00 -0.26; Si(s) -1.03 2.26 -0.39"}}, "run_times": ["a search for a fragment's poses with the learned potential PET-MAD (94 atoms): 147 s on 16 vCPUs (AMD EPYC).", "a search for a step's saddles with the learned potential PET-MAD (94 atoms): 879 s on 16 vCPUs (AMD EPYC).", "rev-vdW-DF2 search for a saddle and its ends in our DFT code, with the learned potential PET-MAD choosing the steps (94 atoms): 809 s on 16 vCPUs (AMD EPYC).", "rev-vdW-DF2 relaxation of a slab in our DFT code (90 atoms): 52 s on 16 vCPUs (Intel Xeon).", "rev-vdW-DF2 single point on a slab in our DFT code, with a search for lower electronic states, 3 runs (90 to 94 atoms): 31 to 383 s each on 16 vCPUs (AMD EPYC, Intel Xeon).", "r²SCAN+rVV10 single point on a slab in our DFT code, with a search for lower electronic states, 2 runs (90 to 94 atoms): 119 to 176 s each on 16 vCPUs (AMD EPYC).", "optB88-vdW single point on a slab in our DFT code, with a search for lower electronic states, 2 runs (90 to 94 atoms): 33 to 82 s each on 16 vCPUs (AMD EPYC).", "RPBE single point on a slab in our DFT code, with a search for lower electronic states, 2 runs (90 to 94 atoms): 44 to 122 s each on 16 vCPUs (AMD EPYC, Intel Xeon).", "searches for saddles and their ends with a learned potential, and not DFT (94 atoms): 18 s on one shared H100.", "rev-vdW-DF2 force constants of an adsorbate by finite differences in our DFT code (94 atoms): 337 s on 16 vCPUs (AMD EPYC)."]}